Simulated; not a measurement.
{"formula": "Mg2Co3O8", "space_group": "P6_3mc", "property": "electric field gradients and quadrupole couplings", "method": {"name": "r²SCAN+U (U = 2.3 eV on Co)", "program": "dft", "known_error": "In our tests on 74 crystals, none a known magnet or with a U, 83 quadrupole couplings lay typically 10% from the measured ones, but small ones can be far off, and in four salts with nearly degenerate d orbitals Fe's Mössbauer splittings were mostly 1.6 to 3 times too large."}, "notes": ["The gradients are for atoms at rest. Vzz is the tensor's principal value of largest size. A coupling is the size of eQVzz/h, for the isotope's tabulated quadrupole moment Q (Stone, IAEA, INDC(NDS)-0833, 2021). A site's number counts its element's sites in the structure's order.", "The gradients are those of the magnetic state, whose order, uneven filling of the orbitals or slight distortion can give a site a gradient or an asymmetry that the structure's symmetry forbids. Where it makes a site's atoms differ, the largest is given. An NQR line leaves out the hyperfine field of that order, which would split it.", "The remaining notes are on the crystal's structure and ground state.", "In our tests on oxides, the gap in r²SCAN with a U missed measured ones by 0.5 eV on average, and was about as often too wide as too narrow.", "r²SCAN+U can choose the wrong magnetic order, or give one to a crystal that really has none."], "caution": "The crystal's structure or ground state is in some doubt; see the notes after the results.", "structure": {"cell": {"a": 5.648, "c": 9.236}, "sites": [["Mg", "2b", "1/3", "2/3", 0], ["Mg", "2b", "1/3", "2/3", 0.4033], ["Co", "6c", 0.1641, 0.8359, 0.6802], ["O", "2a", 0, 0, 0.0733], ["O", "2b", "1/3", "2/3", 0.788], ["O", "6c", 0.1575, 0.8425, 0.2788], ["O", "6c", 0.4813, 0.5187, 0.5655]], "relaxed_in": "r²SCAN+U (U = 2.3 eV on Co)", "starting_structure": "a calculated one from the Alexandria database"}, "values": {"sites": {"Mg1": {"Vzz_1e21_V_per_m2": 0.38, "asymmetry": 0.0, "isotope": "25Mg", "quadrupole_coupling_size_MHz": 1.85, "highest_NQR_line_MHz": 0.555}, "Mg2": {"Vzz_1e21_V_per_m2": -0.99, "asymmetry": 0.0, "isotope": "25Mg", "quadrupole_coupling_size_MHz": 4.76, "highest_NQR_line_MHz": 1.43}, "Co": {"Vzz_1e21_V_per_m2": -12.6, "asymmetry": 0.03, "Vzz_axis": "towards a neighbouring O", "isotope": "59Co", "quadrupole_coupling_size_MHz": 128, "highest_NQR_line_MHz": 27.5}, "O1": {"Vzz_1e21_V_per_m2": -3.85, "asymmetry": 0.0, "isotope": "17O", "quadrupole_coupling_size_MHz": 2.38, "highest_NQR_line_MHz": 0.715}, "O2": {"Vzz_1e21_V_per_m2": -3.31, "asymmetry": 0.0, "isotope": "17O", "quadrupole_coupling_size_MHz": 2.05, "highest_NQR_line_MHz": 0.616}, "O3": {"Vzz_1e21_V_per_m2": -6.88, "asymmetry": 0.65, "isotope": "17O", "quadrupole_coupling_size_MHz": 4.26, "highest_NQR_line_MHz": 1.19}, "O4": {"Vzz_1e21_V_per_m2": -9.11, "asymmetry": 0.44, "isotope": "17O", "quadrupole_coupling_size_MHz": 5.64, "highest_NQR_line_MHz": 1.63}}}, "ground_state": {"method": "r²SCAN+U", "program": "dft", "energy_above_hull_meV_per_atom": 79, "magnetic_order": "ferromagnetic", "kind_of_order_is_decided_in_this_method": false}, "notes_on_the_results": {"notes": ["Among the atoms of Co, Vzz lies along 6 different directions.", "By Löwdin's projections, Co's d orbitals hold 7.09 electrons, and dxy + dx²−y² − (dxz + dyz)/2 − dz² is −0.49, with z along the axis of Vzz. These counts move charge from anions to cations, so they compare only between sites with like neighbours, and to about 0.03 electron. A positive imbalance makes Vzz more positive, but uneven p orbitals, which aren't counted, often outweigh it.", "The remaining notes are on the crystal's structure and ground state.", "The magnetic order is undecided, since the lowest states are too close to rank with confidence.", "The gap depends on the order: in r²SCAN+U and on the same k-points, another state, with opposed spins and no net moment, has a gap that is 0.23 eV wider.", "The electrons with a U may settle in several states, and this is the lowest that a search found in this cell."]}, "run_times": {"this_property": ["r²SCAN+U single point with electric field gradients (26 atoms, 192 k-points, spin-polarised): 45 s on 16 vCPUs (AMD EPYC).", "r²SCAN+U single point (26 atoms, 192 k-points, spin-polarised): 60 s on 16 vCPUs (AMD EPYC).", "Together these used 28 vCPU-minutes."]}}